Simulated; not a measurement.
{"material": "P4/mmm MnIr(110) on Fm-3m ScSb(100)", "family": "joints between two conductors", "design": {"substrate": "ScSb", "film": "MnIr", "fit": 1}, "method": "One abrupt interface between two stoichiometric slabs in vacuum, at 0 K, with the film strained to the substrate. Indices are on the axes of each space group's standard setting. Each crystal was relaxed beforehand in r²SCAN+rVV10 in VASP. The learned potential PET-MAD ranked its faces and endings, and with D3 chose the arrangement, and but for magnetic metals and some other magnets set the film's thinning and inner displacements and each slab's far face, which DFT holds as they are. r²SCAN+rVV10 in our DFT code (PAW, 480 eV, dipole correction) relaxed up to 6 Å on each side of the interface, and the same atoms of each slab alone, for up to three pairs of endings. The values are those of the pair with the highest work of separation less the cost of its two cuts, which is the potential's less what the bare slabs gain in DFT.", "check_against_measurements": {"summary": "The works were compared with published values for 30 pairs. The 6 pairs of solid elements, whose values rest on estimated surface energies, were 0.27 J/m² off (root mean square), but the 24 of a metal on a carbide, nitride or boride, mostly measured as liquid drops and then raised by 28% (the median by which the solid metals' calculated surface energies exceed their liquids' measured surface tensions), were 1.3 J/m² too high on average, and their differences hardly beat predicting none (1.15 against 1.26 J/m²). The work functions of 41 faces, nearly all of elements, were 0.31 eV off, and 0.11 eV too low on average. Works between other compounds, and the distance, are unchecked. About a fifth of the library was added after this comparison: most of its magnets, ordered alloys and semimetals, every crystal of over 24 atoms, and those with Pr, Nd or a noble gas.", "properties": {"work of separation": {"bar": "missed, with an error in a change of 1.18 J/m², against a bar of 0.45 and 1.44 for predicting no change", "least_change_taken_as_resolved": "1.45 J/m²"}, "contact potential": {"bar": "missed, with an error in a change of 0.41 eV, against a bar of 0.30 and 0.82 for predicting no change", "least_change_taken_as_resolved": "0.45 eV"}}}, "warnings": ["r²SCAN often makes a magnetic metal's moments too large, as it may MnIr's.", "Nothing tests how far the two crystals would react in time, or whether this interface could be grown. Other faces, endings or oxygen contents can give very different values."], "substrate": {"formula": "ScSb", "space_group": "Fm-3m", "lattice_lengths_A": [5.872, 5.872, 5.872], "face": "(100)", "cells_in_the_ending": 1, "outer_planes_before_relaxing": "ScSb, ScSb at 2.9 Å", "on_the_relaxed_bare_face": "each element's outermost atom lies at a depth of 0.0 Å for Sb and 0.3 Å for Sc", "bare_work_function_eV": 4.32}, "film": {"formula": "MnIr", "space_group": "P4/mmm", "lattice_lengths_A": [2.728, 2.728, 3.598], "face": "(110)", "cells_in_the_ending": 1, "outer_planes_before_relaxing": "MnIr, MnIr at 1.9 Å", "on_the_relaxed_bare_face": "each element's outermost atom lies at a depth of 0.0 Å for Mn and 0.1 Å for Ir", "note": "The lattice lengths are the unstrained crystal's, and the bare levels the strained film's.", "bare_work_function_eV": 4.88}, "fit": "5 cells of MnIr(110) on 4 of ScSb(100), with [2-21] along [011], in 69.0 Å² and 92 atoms; the film is strained by +3.2% and −3.8% in the plane and +0.3% along its normal", "values": {"work_of_separation_J_per_m2": 2.81, "shortest_distance_across_A": 2.61, "contact_potential_eV": 0.56}, "standard_errors": {}, "definitions": {"work_of_separation_J_per_m2": "The energy to part the interface into two relaxed slabs, with the film still strained.", "shortest_distance_across_A": "The shortest distance between an atom of the substrate and one of the film.", "contact_potential_eV": "The film's work function less the substrate's, on the bare faces that join."}, "search": ["the learned potential PET-MAD, with D3's dispersion, relaxed 32 placings, and has a work of separation of 2.96 J/m² for this one", "ScSb ends, before relaxing and in one cell of its face, in ScSb, ScSb at 2.9 Å", "MnIr ends, before relaxing and in one cell of its face, in MnIr, MnIr at 1.9 Å", "MnIr's (110) is (100) on the fcc-like axes that are often used for it", "the potential has no spin, and was given V in place of Mn", "in the search, magnetic MnIr kept its bulk's structure throughout"], "other_endings": [], "bonding": "shortest distance across 2.61 Å (Mn–Sb, the film's atom first); contacts within 1.17 times their covalent radii and 0.7 Å of both atoms' shortest: Mn–Sb 8.7 per nm² at 2.61–3.11 Å, Ir–Sb 8.7 per nm² at 2.62–2.85 Å, Ir–Sc 8.7 per nm² at 2.67–2.99 Å, Mn–Sc 8.7 per nm² at 2.80–3.09 Å", "magnetism": ["bulk MnIr is antiferromagnetic, with 3.4 µB on Mn, which came lowest from 6 collinear starts in VASP's r²SCAN before it was relaxed, by 252 meV for each magnetic atom; longer and non-collinear orders weren't tried, and the real crystal's may differ", "in our DFT code's spheres, which differ from VASP's, its magnetic atoms nearest the interface have 3.4 to 3.7 µB on Mn, against 3.9 µB on Mn at the bare face; inside the slab they have 3.4 µB on Mn", "MnIr's cells are counted as magnetic ones, and its slab's moments needn't cancel", "with spins started as in the bulk, the joined cell has 0.6 µB, and its parts 0.4"], "moments_of_the_structures_atoms_bohr_magnetons": [-0.0, -0.0, 0.0, -0.0, 0.01, -0.0, -0.03, -0.01, -0.0, -0.0, 0.0, -0.0, 0.02, -0.0, -0.03, 0.01, -0.0, 0.0, 0.0, -0.0, 0.01, 0.0, -0.03, -0.01, -0.0, 0.0, 0.0, -0.0, 0.02, 0.0, -0.03, 0.01, 0.06, -3.85, 3.51, 0.17, 0.0, -3.36, 3.41, 0.02, -0.1, -3.45, 3.71, 0.07, 0.08, -3.86, 3.51, 0.17, 0.01, -3.36, 3.4, 0.02, -0.12, -3.39, 3.6, 0.07, 0.06, -3.85, 3.51, 0.15, 0.0, -3.37, 3.4, 0.01, -0.1, -3.44, 3.44, 0.08, 0.04, -3.86, 3.51, 0.14, -0.01, -3.36, 3.4, 0.0, -0.08, -3.39, 3.44, 0.06, 0.04, -3.85, 3.51, 0.15, -0.01, -3.36, 3.4, 0.01, -0.08, -3.45, 3.6, 0.08], "structure": {"cell_A": [[8.304, 0.0, 0.0], [0.0, 8.304, 0.0], [0.0, 0.0, 34.56]], "symbols": "Sc Sb Sc Sb Sc Sb Sc Sb Sc Sb Sc Sb Sc Sb Sc Sb Sc Sb Sc Sb Sc Sb Sc Sb Sc Sb Sc Sb Sc Sb Sc Sb Ir Mn Mn Ir Ir Mn Mn Ir Ir Mn Mn Ir Ir Mn Mn Ir Ir Mn Mn Ir Ir Mn Mn Ir Ir Mn Mn Ir Ir Mn Mn Ir Ir Mn Mn Ir Ir Mn Mn Ir Ir Mn Mn Ir Ir Mn Mn Ir Ir Mn Mn Ir Ir Mn Mn Ir Ir Mn Mn Ir", "substrate_atoms": 32, "positions_from_the_learned_potential_A": [[2.07, 2.08, 7.1], [8.3, 0.01, 6.8], [0.0, 0.0, 9.84], [2.08, 2.08, 9.93], [2.09, 2.08, 12.82], [0.0, 0.02, 12.8], [0.44, 0.13, 15.68], [2.14, 2.47, 15.78], [2.07, 6.24, 7.1], [8.3, 4.16, 6.8], [0.0, 4.15, 9.84], [2.08, 6.23, 9.93], [2.06, 6.23, 12.82], [8.3, 4.13, 12.8], [7.85, 4.02, 15.68], [2.0, 5.88, 15.78], [6.23, 2.08, 7.1], [4.15, 0.01, 6.8], [4.15, 0.0, 9.84], [6.23, 2.08, 9.93], [6.22, 2.06, 12.82], [4.15, 8.29, 12.78], [3.8, 8.19, 15.64], [6.15, 1.68, 15.78], [6.23, 6.24, 7.1], [4.15, 4.16, 6.8], [4.15, 4.15, 9.84], [6.23, 6.23, 9.93], [6.25, 6.22, 12.82], [4.15, 4.17, 12.78], [4.5, 4.26, 15.64], [6.3, 6.57, 15.78], [3.31, 7.88, 27.76], [2.48, 5.39, 27.76], [4.14, 6.22, 25.82], [1.65, 7.05, 25.82], [3.31, 7.88, 23.89], [2.48, 5.39, 23.89], [4.14, 6.22, 21.95], [1.65, 7.05, 21.95], [3.31, 7.88, 20.02], [2.48, 5.39, 20.02], [4.14, 6.22, 18.08], [1.65, 7.05, 18.08], [8.29, 6.22, 27.76], [7.46, 3.73, 27.76], [0.82, 4.56, 25.82], [6.63, 5.39, 25.82], [8.29, 6.22, 23.89], [7.46, 3.73, 23.89], [0.82, 4.56, 21.95], [6.63, 5.39, 21.95], [8.29, 6.22, 20.02], [7.46, 3.73, 20.02], [0.82, 4.56, 18.08], [6.63, 5.39, 18.08], [4.97, 4.56, 27.76], [4.14, 2.07, 27.76], [5.8, 2.9, 25.82], [3.31, 3.73, 25.82], [4.97, 4.56, 23.89], [4.14, 2.07, 23.89], [5.8, 2.9, 21.95], [3.31, 3.73, 21.95], [4.97, 4.56, 20.02], [4.14, 2.07, 20.02], [5.8, 2.9, 18.08], [3.31, 3.73, 18.08], [1.65, 2.9, 27.76], [0.82, 0.41, 27.76], [2.48, 1.24, 25.82], [8.29, 2.07, 25.82], [1.65, 2.9, 23.89], [0.82, 0.41, 23.89], [2.48, 1.24, 21.95], [8.29, 2.07, 21.95], [1.65, 2.9, 20.02], [0.82, 0.41, 20.02], [2.48, 1.24, 18.08], [8.29, 2.07, 18.08], [6.63, 1.24, 27.76], [5.8, 7.05, 27.76], [7.46, 7.88, 25.82], [4.97, 0.41, 25.82], [6.63, 1.24, 23.89], [5.8, 7.05, 23.89], [7.46, 7.88, 21.95], [4.97, 0.41, 21.95], [6.63, 1.24, 20.02], [5.8, 7.05, 20.02], [7.46, 7.88, 18.08], [4.97, 0.41, 18.08]], "relaxed_positions_A": [[2.07, 2.08, 7.1], [8.3, 0.01, 6.8], [0.0, 0.0, 9.84], [2.08, 2.08, 9.93], [2.08, 2.1, 12.85], [0.02, 0.02, 12.79], [0.39, 0.03, 15.68], [2.05, 2.43, 15.9], [2.07, 6.24, 7.1], [8.3, 4.16, 6.8], [0.0, 4.15, 9.84], [2.08, 6.23, 9.93], [2.07, 6.23, 12.83], [8.29, 4.14, 12.79], [7.91, 4.12, 15.68], [2.04, 5.93, 15.74], [6.23, 2.08, 7.1], [4.15, 0.01, 6.8], [4.15, 0.0, 9.84], [6.23, 2.08, 9.93], [6.22, 2.06, 12.85], [4.14, 8.31, 12.79], [3.84, 8.22, 15.68], [6.24, 1.72, 15.9], [6.23, 6.24, 7.1], [4.15, 4.16, 6.8], [4.15, 4.15, 9.84], [6.23, 6.23, 9.93], [6.24, 6.23, 12.83], [4.16, 4.15, 12.79], [4.46, 4.23, 15.68], [6.25, 6.53, 15.74], [3.32, 7.88, 27.73], [2.49, 5.39, 27.73], [4.15, 6.22, 25.8], [1.65, 7.05, 25.8], [3.32, 7.88, 23.86], [2.49, 5.39, 23.86], [4.15, 6.22, 21.94], [1.66, 7.05, 21.94], [3.32, 7.88, 19.98], [2.5, 5.39, 20.01], [4.15, 6.22, 18.01], [1.61, 7.1, 18.05], [8.3, 6.22, 27.73], [7.47, 3.73, 27.73], [0.82, 4.56, 25.8], [6.64, 5.39, 25.8], [8.3, 6.22, 23.86], [7.47, 3.73, 23.86], [0.82, 4.56, 21.93], [6.64, 5.4, 21.94], [8.3, 6.22, 19.98], [7.48, 3.74, 20.01], [0.87, 4.59, 18.14], [6.68, 5.35, 18.05], [4.98, 4.56, 27.73], [4.15, 2.07, 27.73], [5.81, 2.9, 25.8], [3.32, 3.73, 25.8], [4.98, 4.56, 23.86], [4.15, 2.07, 23.86], [5.81, 2.91, 21.92], [3.31, 3.72, 21.92], [4.98, 4.56, 19.98], [4.15, 2.07, 20.01], [5.8, 2.97, 18.15], [3.36, 3.72, 18.06], [1.65, 2.9, 27.73], [0.82, 0.41, 27.73], [2.49, 1.24, 25.8], [8.3, 2.07, 25.8], [1.65, 2.9, 23.86], [0.82, 0.41, 23.86], [2.49, 1.24, 21.92], [8.3, 2.07, 21.94], [1.61, 2.88, 19.95], [0.81, 0.4, 20.01], [2.5, 1.18, 18.15], [8.3, 2.07, 17.83], [6.64, 1.24, 27.73], [5.81, 7.05, 27.73], [7.47, 7.88, 25.8], [4.98, 0.41, 25.8], [6.64, 1.24, 23.86], [5.81, 7.05, 23.86], [7.47, 7.89, 21.93], [4.99, 0.42, 21.92], [6.68, 1.27, 19.95], [5.79, 7.06, 20.01], [7.43, 7.86, 18.14], [4.94, 0.43, 18.06]], "largest_force_eV_per_A": 0.079}, "run_times": ["structure search with the learned potential PET-MAD and D3 (92 atoms): 164 s on 16 vCPUs (AMD EPYC).", "r²SCAN+rVV10 relaxation of a slab in our DFT code, 3 runs (32 to 92 atoms): 35 to 634 s each on 16 vCPUs (AMD EPYC, Intel Xeon).", "r²SCAN+rVV10 single point of a slab in our DFT code (92 atoms): 147 s on 60 vCPUs (AMD EPYC).", "r²SCAN+rVV10 single point of a slab in our DFT code, 2 runs (32 to 60 atoms): 12 to 51 s each on 16 vCPUs (AMD EPYC)."]}